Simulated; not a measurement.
{"formula": "Y2RhAl8", "space_group": "P4/mmm", "property": "orbital make-up of the electronic states", "method": {"name": "r²SCAN, with Löwdin's projections of the states", "program": "our DFT code", "known_error": "In our tests on 61 crystals, our DFT code and VASP agreed within 0.05 eV on a centre and 1 point on a share nine times in ten, but another choice of orbitals often changes a share by 10 to 60% of itself, and typically moves a centre by 0.1 eV, or by 0.3 for an early metal's d and 0.7 for a metal's p."}, "notes": ["Our DFT code projects the states on free atoms' orbitals, made orthogonal by Löwdin's method, and our own script averages over energy, so counts and shares are approximate.", "A shell's centre is the mean energy of the middle 80% of its filled states, over all its element's atoms, and its marks are the means around their 10% and 90% points. Its count includes its share of the bonds, so a formally empty shell has one too.", "Energies are from the Fermi level, and states are counted down to −12 eV, or −17 for Y 4d and Al 3p. A shell may have gaps between its marks, so its centre is a mean and needn't be a level. Weight in a distant band can pull a mark far out, and the centre too.", "Densities of states are of both spins, and are converged to about 5%, except beside narrow peaks and in dips. Those at the Fermi level are averaged over about 0.1 eV, so beside a steep edge they take in its tail.", "The rest of the states lies in shells that aren't named, such as most elements' outer s, or in no orbital, as between the atoms. Most metals' empty p shells aren't projected on, so their neighbours' counts and shares take in part of that weight.", "The d shell of Y is wide enough to take in part of the neighbours' states, so its weight in the filled states and at the Fermi level can be too high."], "values": {"filled_shells": {"Y 4d": {"electrons_per_atom": 2.7, "centre_eV": -2.54, "lower_mark_eV": -5.8, "upper_mark_eV": -0.6}, "Rh 4d": {"electrons_per_atom": 8.5, "centre_eV": -3.53, "lower_mark_eV": -5.2, "upper_mark_eV": -1.8}, "Al 3p": {"electrons_per_atom": 2.0, "centre_eV": -3.34, "lower_mark_eV": -7.1, "upper_mark_eV": -0.9}}, "states_at_the_fermi_level_per_eV_per_atom": 0.29, "mean_states_per_eV_per_atom_in_ranges_from_the_fermi_level": {"−1.5 to 0 eV": 0.35, "−0.3 to 0 eV": 0.26, "0 to 0.3 eV": 0.29, "0 to 1.5 eV": 0.36}, "shares_at_the_fermi_level_percent": {"Al 3p": 53, "Y 4d": 27, "Rh 4d": 9, "the rest": 11}, "states_at_the_fermi_level_per_eV_per_atom_of_its_element": {"Y 4d": 0.43, "Rh 4d": 0.28, "Al 3p": 0.21}}, "structure": {"cell": {"a": 4.259, "c": 11.156}, "sites": [["Y", "2g", 0, 0, 0.3097], ["Rh", "1a", 0, 0, 0], ["Al", "2e", 0, 0.5, 0.5], ["Al", "2h", 0.5, 0.5, 0.3049], ["Al", "4i", 0, 0.5, 0.1207]], "relaxed_in": "r²SCAN", "starting_structure": "a calculated one from the Alexandria database"}, "ground_state": {"method": "r²SCAN", "program": "our DFT code", "energy_above_hull_meV_per_atom": 24, "magnetic_order": "none"}, "notes_on_the_results": {"notes": ["Within 1.5 eV of the Fermi level the density of states, per eV and atom and averaged over about 0.1 eV, is highest (0.54) at +1.30 eV. Within 1.5 eV of the Fermi level it is lowest (0.25) at −0.25 eV."]}, "run_times": {"this_property": ["Our DFT code, r²SCAN single point with density of states (11 atoms, 256 k-points, 1,536-point k-mesh for the density of states): 15 s on 16 vCPUs (AMD EPYC)."]}}